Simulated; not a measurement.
{"material": "CuPd(110) on WB(112) (α-MoB structure)", "family": "metal films on borides", "design": {"metal": "CuPd(110)", "substrate": "WB(112)"}, "interface": "CuPd(110) on WB(112) (α-MoB structure)", "metal_structure": "caesium chloride", "model": "A clean film on a clean face, at 0 K. It is strained to a common cell with at least six of its atoms to a layer, and never to a smaller one or a multiple of that, even where the two lattices match, so it usually meets the face at many different sites. The work of adhesion is the work to part them, or twice the metal's surface energy if that is less. The contact angle follows from it by the Young–Dupré equation.", "method": "r²SCAN+rVV10 with PAW at 450 eV, in the DFT code. The learned potential PET-MAD searched for the face's reconstruction and the film's placing, and DFT relaxed the lowest that it found, with the ceramic's lower half held and the film's outer layers rigid. There is no dipole correction. Each material's crystal and surface energy, and an insulator's band edges, were calculated once beforehand, and aren't among this design's timed runs.", "check_against_measurements": {"summary": "The work of adhesion was compared with published wetting, mostly read at second hand (Samsonov 1973, Passerone 2006 and 2007, and others). Nearly all is of liquid drops, whose works were divided by 0.78, the median ratio of the liquids' measured tensions to the calculated surface energies. On 18 pairs, changes were 1.21 J/m² off, against 1.36 for predicting none. All 18 were calculated to wet fully, though 13 were measured at over 90°, perhaps on oxidised faces. Each value is then twice the metal's surface energy, whatever the substrate. With one disputed pair, Cu on TiB₂, the method is no better than predicting no change. The height is unchecked. Those pairs are all on TiB₂, ZrB₂ and HfB₂, so the other borides are unchecked, as are films of Sb, Bi and compounds.", "properties": {"work of adhesion": {"bar": "missed, with an error in a change of 1.21 J/m² where at most 0.45 was allowed, and 55% of signs right where 80% were needed", "least_change_taken_as_resolved": "1.3 J/m²"}}}, "warnings": ["The film is perfectly ordered, and none of its elements is let gather at a face. Its contact angle is only formal."], "work_of_adhesion_J_per_m2": 3.9, "work_to_part_J_per_m2": 3.95, "work_to_part_before_sides_relax_J_per_m2": 4.37, "work_to_part_by_PET_MAD_J_per_m2": 3.41, "given_back_as_sides_relax_J_per_m2": {"film": 0.16, "ceramic": 0.26}, "contact_angle_degrees": 0, "metal_surface_energy_J_per_m2": 1.95, "ceramic_surface_energy_mean_of_both_faces_J_per_m2": 2.81, "first_layer_above_highest_ceramic_atom_angstrom": 1.69, "first_layer_to_nearest_ceramic_atom": {"Cu–B": {"least_angstrom": 2.13, "mean_angstrom": 2.28, "film_atoms": 3, "film_atoms_near_the_least": 2, "near_means_within_angstrom": 0.35}, "Cu–W": {"least_angstrom": 2.52, "mean_angstrom": 2.62, "film_atoms": 3, "film_atoms_near_the_least": 3, "near_means_within_angstrom": 0.35}, "Pd–B": {"least_angstrom": 2.12, "mean_angstrom": 2.27, "film_atoms": 3, "film_atoms_near_the_least": 3, "near_means_within_angstrom": 0.35}, "Pd–W": {"least_angstrom": 2.57, "mean_angstrom": 2.71, "film_atoms": 3, "film_atoms_near_the_least": 3, "near_means_within_angstrom": 0.35}}, "in_the_top_angstrom_of_a_cell_of_the_bare_face": "4 B and 4 W", "area_angstrom2": 38.5, "film_principal_strains": [0.0532, -0.0201], "angle_as_laid_between_film_shortest_in_plane_bond_and_face_shortest_repeat_degrees": 33.3, "k_mesh": [6, 3, 1], "crystals": ["WB is indexed in I41/amd, with a = 3.124 Å, c = 16.869 Å, as DFT relaxed it. It started from the Crystallography Open Database's entry 9008954, which PET-MAD relaxed first.", "CuPd is indexed in Pm-3m, with a = 2.966 Å, as DFT relaxed it. It started from the Crystallography Open Database's entry 9008813, which PET-MAD relaxed first."], "structure_relaxed_by_PET_MAD": {"cell_angstrom": [[4.417, 0.0, 0.0], [0.0, 8.719, 0.0], [0.0, 0.0, 26.355]], "elements": ["B", "B", "W", "W", "W", "W", "B", "B", "B", "B", "W", "W", "W", "W", "B", "B", "B", "B", "W", "W", "W", "W", "B", "B", "B", "B", "W", "W", "W", "W", "B", "B", "Pd", "Pd", "Pd", "Cu", "Cu", "Cu", "Pd", "Pd", "Pd", "Cu", "Cu", "Cu", "Pd", "Pd", "Pd", "Cu", "Cu", "Cu", "Pd", "Pd", "Pd", "Cu", "Cu", "Cu"], "positions_angstrom": [[3.302, 6.413, 5.5], [0.013, 2.053, 5.5], [2.204, 2.634, 5.838], [1.11, 6.994, 5.838], [3.298, 0.02, 6.148], [0.016, 4.379, 6.148], [2.252, 5.002, 5.744], [1.062, 0.642, 5.743], [1.091, 5.796, 7.663], [2.222, 1.437, 7.663], [0.025, 2.096, 7.854], [3.288, 6.456, 7.854], [1.104, 8.185, 8.246], [2.209, 3.826, 8.246], [0.0, 4.491, 8.42], [3.313, 0.132, 8.42], [3.299, 5.242, 9.8], [0.016, 0.88, 9.808], [2.231, 1.559, 9.96], [1.087, 5.923, 9.974], [3.291, 7.645, 10.388], [0.017, 3.286, 10.387], [2.211, 3.968, 10.565], [1.099, 8.321, 10.584], [1.082, 4.694, 12.09], [2.22, 0.336, 12.087], [0.036, 1.037, 12.076], [3.294, 5.376, 12.067], [1.087, 7.074, 12.451], [2.205, 2.726, 12.417], [0.019, 3.378, 12.758], [3.307, 7.775, 12.739], [7.158, 9.551, 14.37], [7.416, 12.529, 14.639], [7.362, 15.376, 14.548], [5.028, 11.0, 14.526], [5.19, 13.874, 14.315], [4.958, 16.995, 14.624], [5.435, 9.629, 16.688], [5.415, 12.529, 16.604], [5.403, 15.393, 16.576], [7.627, 11.004, 16.635], [7.612, 13.989, 16.713], [7.607, 16.899, 16.646], [7.922, 9.611, 18.757], [7.922, 12.517, 18.757], [7.922, 15.423, 18.757], [5.713, 11.064, 18.757], [5.713, 13.97, 18.757], [5.713, 16.876, 18.757], [5.713, 9.611, 20.855], [5.713, 12.517, 20.855], [5.713, 15.423, 20.855], [7.922, 11.064, 20.855], [7.922, 13.97, 20.855], [7.922, 16.876, 20.855]]}, "structure_relaxed_by_DFT": {"cell_angstrom": [[4.417, 0.0, 0.0], [0.0, 8.719, 0.0], [0.0, 0.0, 26.355]], "elements": ["B", "B", "W", "W", "W", "W", "B", "B", "B", "B", "W", "W", "W", "W", "B", "B", "B", "B", "W", "W", "W", "W", "B", "B", "B", "B", "W", "W", "W", "W", "B", "B", "Pd", "Pd", "Pd", "Cu", "Cu", "Cu", "Pd", "Pd", "Pd", "Cu", "Cu", "Cu", "Pd", "Pd", "Pd", "Cu", "Cu", "Cu", "Pd", "Pd", "Pd", "Cu", "Cu", "Cu"], "positions_angstrom": [[3.302, 6.413, 5.5], [0.013, 2.053, 5.5], [2.204, 2.634, 5.838], [1.11, 6.994, 5.838], [3.298, 0.02, 6.148], [0.016, 4.379, 6.148], [2.252, 5.002, 5.744], [1.062, 0.642, 5.743], [1.091, 5.796, 7.663], [2.222, 1.437, 7.663], [0.025, 2.096, 7.854], [3.288, 6.456, 7.854], [1.104, 8.185, 8.246], [2.209, 3.826, 8.246], [0.0, 4.491, 8.42], [3.313, 0.132, 8.42], [3.301, 5.243, 9.782], [0.015, 0.88, 9.791], [2.23, 1.557, 9.949], [1.09, 5.921, 9.953], [3.298, 7.645, 10.394], [0.018, 3.283, 10.383], [2.207, 3.958, 10.536], [1.108, 8.31, 10.56], [1.093, 4.696, 12.098], [2.21, 0.341, 12.095], [0.024, 1.04, 12.041], [3.308, 5.368, 12.03], [1.095, 7.078, 12.441], [2.204, 2.743, 12.414], [0.011, 3.382, 12.778], [3.331, 7.79, 12.758], [7.145, 9.544, 14.327], [7.434, 12.511, 14.613], [7.359, 15.356, 14.498], [5.031, 10.981, 14.491], [5.196, 13.848, 14.264], [4.944, 16.997, 14.586], [5.449, 9.608, 16.63], [5.417, 12.504, 16.566], [5.386, 15.386, 16.516], [7.639, 10.984, 16.581], [7.6, 13.98, 16.66], [7.612, 16.88, 16.581], [7.918, 9.598, 18.683], [7.918, 12.505, 18.683], [7.918, 15.411, 18.683], [5.709, 11.051, 18.683], [5.709, 13.958, 18.683], [5.709, 16.864, 18.683], [5.709, 9.598, 20.78], [5.709, 12.505, 20.78], [5.709, 15.411, 20.78], [7.918, 11.051, 20.78], [7.918, 13.958, 20.78], [7.918, 16.864, 20.78]]}, "work_of_adhesion_is_capped": "The calculated work to part is larger than the metal's own work of cohesion, so the work of adhesion is the latter. The work to part is the interface's, and a margin of under about 0.1 J/m² doesn't settle which would break first.", "run_times": ["search of a film's placings with PET-MAD (56 atoms): 49 s on 16 vCPUs (AMD EPYC).", "r²SCAN+rVV10 relaxation of a slab, 5 runs (24 to 56 atoms): 47 to 291 s each on 16 vCPUs (AMD EPYC, Intel Xeon)."]}